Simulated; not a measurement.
{"formula": "Sr2TaVO6", "space_group": "I4/m", "property": "effective masses", "method": {"name": "r²SCAN+U without spin–orbit coupling or phonons, as the bare bands' conductivity masses, averaged over each edge's carriers at 300 K", "program": "The DFT code and BoltzTraP2 26.3.1"}, "notes": ["A carrier's mass is the harmonic mean over directions.", "The distance to the next band is the least at one k-point, among the states within 0.1 eV of the edge.", "The moments are held in their order, which a real crystal may have lost at 300 K. Another order, even of nearly the same energy, can halve or double a heavy mass.", "Values are capped at 50 mₑ. A heavier mass is only rough, and the interpolation's noise can make it far too light.", "These masses can depend strongly on the U, and with the same U two codes differed by a quarter in one of our tests. Real carriers in such a crystal may hop as small polarons, which are left out.", "The remaining notes are on the crystal's structure and ground state.", "In our tests on oxides, the gap in r²SCAN with a U missed measured ones by 0.5 eV on average, and was about as often too wide as too narrow.", "r²SCAN+U can choose the wrong magnetic order, or give one to a crystal that really has none.", "With a U, an order of the d orbitals can distort a crystal far more than it really does."], "caution": "Some of these results are doubtful; see the notes after them.", "structure": {"cell": {"a": 5.548, "c": 8.092}, "sites": [["Sr", "4d", 0, 0.5, 0.25], ["Ta", "2a", 0, 0, 0], ["V", "2b", 0, 0, 0.5], ["O", "4e", 0, 0, 0.2447], ["O", "8h", 0.2141, 0.2861, 0]], "relaxed_in": "r²SCAN+U (U = 1 eV on V)", "starting_structure": "a calculated one from the Materials Project"}, "values": {"electron_mass_mₑ": 0.73, "electron_masses_by_direction_mₑ": {"in the ab plane": 0.49, "along c": "over 50"}, "electron_density_of_states_mass_mₑ": 1.8, "effective_density_of_conduction_states_at_300_K_per_cm3": 5.8e+19, "distance_to_the_next_conduction_band_of_its_spin_eV": 0.81, "hole_mass_mₑ": 7.7, "hole_masses_by_direction_mₑ": {"in the ab plane": 7.0, "along c": 9.3}, "hole_density_of_states_mass_mₑ": 14, "effective_density_of_valence_states_at_300_K_per_cm3": 1.3e+21, "distance_to_the_next_valence_band_of_its_spin_eV": 0.0}, "ground_state": {"method": "r²SCAN+U", "program": "dft", "energy_above_hull_meV_per_atom": 0, "magnetic_order": "antiferromagnetic"}, "notes_on_the_results": {"notes": ["Electrons: 0.49 mₑ in the ab plane and 1400 along c, with a harmonic mean of 0.73. Their density-of-states mass, with all bands and valleys, is 1.76 mₑ. At the edge's own wavevector, the next band of its spin lies 0.82 eV higher. Among the states within 0.1 eV of the edge, that vertical distance falls to about 0.81 eV.", "The gap of these bands, 0.77 eV, is well under HSE06's, 2.06, but HSE06 can overstate the gaps of such compounds, so either may be the nearer.", "The magnetic cell is twice as large as the crystal's primitive cell. That folds the bands, so the next band can be the same one, brought from another wavevector.", "The remaining notes are on the crystal's structure and ground state.", "The crystal's relaxation began in space group I4/mmm with 10 atoms in the primitive cell, and didn't keep that symmetry."], "on_the_method": {"known_error": "We have no test on magnets or on bands as narrow as its holes', whose masses depend strongly on the functional and the U, and whose real carriers often hop as small polarons."}}, "run_times": {"this_property": ["r²SCAN+U single point with band energies, 5 runs (20 atoms, 192 k-points, spin-polarised): from 29 s (bands at 266 k-points) to 67 s (bands at 320 k-points) on 16 vCPUs (AMD EPYC), summing to 3.9 min.", "BoltzTraP2, band interpolation and Boltzmann transport (20 atoms, 6 bands, 642 irreducible k-points): 8 s on 4 vCPUs (Intel Xeon).", "Together these used 62 vCPU-minutes."]}}